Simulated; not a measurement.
{"formula": "CaBi4Cu3O12", "space_group": "Im-3", "property": "band gap", "method": {"name": "HSE06, without phonons or spin–orbit coupling", "program": "dft", "known_error": "In our tests HSE06 left no gap in two magnets that are measured to have one of about 1 eV or more."}, "notes": ["The calculation keeps the crystal's symmetry, so it could miss a gap that needs orbitals or charges to order, or atoms to pair.", "The remaining notes are on the crystal's structure and ground state.", "r²SCAN binds monovalent Cu in oxides too weakly against divalent Cu and the metal, by about 0.1 eV for each Cu atom in our test against measurement. So it makes Cu₂O unstable against CuO and Cu, though the real one is stable.", "Without a U, r²SCAN can turn an insulating oxide or halide with moments into a metal.", "r²SCAN can give a metal moments that are too large, or that the real one lacks, and can choose the wrong order."], "structure": {"cell": {"a": 8.089}, "sites": [["Ca", "2a", 0, 0, 0], ["Bi", "8c", 0.25, 0.25, 0.25], ["Cu", "6b", 0, 0.5, 0.5], ["O", "24g", 0, 0.1573, 0.3171]], "relaxed_in": "r²SCAN", "starting_structure": "a calculated one from the Alexandria database"}, "values": {"band_gap_eV": 0.0, "sizes_of_the_largest_moments_within_atomic_spheres_μB": {"Cu": 0.69}}, "ground_state": {"method": "r²SCAN", "program": "dft", "energy_above_hull_meV_per_atom": 123, "band_gap_eV": 0.0, "band_gap_with_spin_orbit_eV": 0.0, "magnetic_order": "antiferromagnetic"}, "run_times": {"this_property": ["HSE06 single point with band energies, 2 runs (40 atoms, 32 k-points, bands at 1 k-point, spin-polarised): 90 to 95 s each on 32 vCPUs (Intel Xeon).", "PBEsol+U single point, 2 runs (40 atoms, 4 k-points, spin-polarised): 15 to 17 s each on 4 vCPUs (Intel Xeon).", "PBEsol+U search for the lowest filling of the orbitals (40 atoms, 4 k-points, spin-polarised, light settings): 4.0 min on 4 vCPUs (Intel Xeon).", "Together these used 1.9 vCPU-hours."]}}